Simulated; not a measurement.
{"formula": "GeSe", "space_group": "Pnma", "property": "a dopant's or impurity's charge states, levels and formation energy", "of": {"defect": "interstitial Ni"}, "series": ["Guests between the atoms in GeSe (Pnma)", "Ni between the atoms in different crystals"], "results": {"r²SCAN+rVV10": {"method": {"name": "r²SCAN+rVV10 supercell at one k-point, searched from several starting structures in PBEsol, corrected for its size, and set against HSE06's band edges, with the energies of the states that are stable or nearly so from a larger supercell of 96 atoms at four k-points", "program": "VASP 6.6.1 for the supercells and the alignment of the band edges, and our DFT code for the host's permittivities, gap in HSE06 and competing phases, with our own scripts for the search, the relaxations and the size correction", "known_error": "As it's run here, against 10 measured levels of interstitials (all in Si or Ge), this method was 0.08 eV off on average, or 7% of the gap (18% at worst), where guessing mid-gap is 27% off. Any that it didn't find in the gap (2) count as at its edge. That passed our mark. The tests of the method as it's run here weren't blind: the calculation, and our rules for which values count, were refined after results on those cases had been seen, though nothing was fitted to them. Formation energies were checked only for 8 interstitial 3d metals in Si, and were 0.43 eV (16%) from measured ones on average, and mostly too low.", "formation_energies": "They are VASP's, all raised by 0.04 eV, which is our DFT code's difference from it on single points at a charge of 0, each with its own elements. That is because VASP's PAW files here are lighter."}, "values": {"host_band_gap_in_HSE06_eV": 1.36, "stable_charges": [2, 1, 0], "further_charges_may_be_stable": true, "transition_levels": [{"charges": "+2/+1", "above_valence_band_eV": 0.15, "below_conduction_band_eV": 1.2}, {"charges": "+1/0", "above_valence_band_eV": 0.45, "below_conduction_band_eV": 0.91}], "formation_energy_with_fermi_level_at_valence_band_top_eV": {"+3": 1.07, "+2": 0.72, "+1": 0.88, "0": 1.32}, "formation_energy_with_fermi_level_in_mid_gap_eV": 1.32, "growth_for_these_energies": {"favours_the_defect": "most", "chemical_potentials_from_elements_at_0_K_eV": {"Ni": -0.59}, "in_equilibrium_with": ["the phases into which the crystal would decompose, in its place", "elemental Ge", "solid GeSe₂ from the Materials Project", "solid NiGeSe from OQMD"]}, "unpaired_electrons": {"+2": null, "+1": 1, "0": 0}, "capture_of_a_carrier": {"check_of_the_relaxation_energy": {"method": "r²SCAN+rVV10 in VASP, on its own structures, corrected for each cell's size", "in_the_first_supercell_at_one_k_point_eV": 0.23, "in_96_atoms_with_four_k_points_eV": 0.24}, "charge_before": 1, "captures": "electron", "zero_phonon_line_eV": 0.91, "relaxation_energy_eV": 0.23, "mean_phonon_energy_meV": 18, "huang_rhys_factor": 12.5, "classical_barrier_to_nonradiative_capture_eV": 0.51, "emission_peak_if_radiative_eV": 0.68, "emission_width_at_300_K_eV": 0.26}}, "bader_charges": {"method": "Bader's partition of r²SCAN+rVV10's density in our DFT code, on VASP's structures and spins, in units of e. They are usually much smaller than formal charges.", "by_the_cell's_charge": {"+2": {"guest": 0.38, "nearest_neighbours": [{"element": "Ge", "count": 3, "mean_charge": 0.7, "in_the_perfect_crystal": 0.69}, {"element": "Se", "count": 3, "mean_charge": -0.65, "in_the_perfect_crystal": -0.69}]}, "+1": {"guest": 0.1, "nearest_neighbours": [{"element": "Ge", "count": 3, "mean_charge": 0.69, "in_the_perfect_crystal": 0.69}, {"element": "Se", "count": 2, "mean_charge": -0.62, "in_the_perfect_crystal": -0.69}]}, "0": {"guest": -0.01, "nearest_neighbours": [{"element": "Ge", "count": 3, "mean_charge": 0.65, "in_the_perfect_crystal": 0.69}, {"element": "Se", "count": 2, "mean_charge": -0.64, "in_the_perfect_crystal": -0.69}]}}}, "second_code": {"method": "Our DFT code repeated the stable states in r²SCAN+rVV10 as single points on VASP's structures and spins, with its own PAW files and its own energies of the elements. It then searched each for a lower electronic state, with the spin free and the atoms held. The structures, the band edges, any change in a larger supercell and any hydrogen-like estimate are taken from the first calculation, so those aren't checked.", "levels_above_valence_band": {"(+2/+1)": {"VASP_eV": 0.15, "dft_eV": 0.19, "difference_as_percent_of_the_gap": 2.4}, "(+1/0)": {"VASP_eV": 0.45, "dft_eV": 0.47, "difference_as_percent_of_the_gap": 2.0}}, "formation_energy_from_the_elements_in_mid_gap": {"VASP_eV": 0.69, "dft_eV": 0.73, "difference_as_percent": 6.1}, "search_by_charge": {"+2": "It found no state more than 0.05 eV lower.", "+1": "It found no state more than 0.05 eV lower.", "0": "It found no state more than 0.05 eV lower."}}, "g0w0": {"method": "Our DFT code ran G₀W₀ from r²SCAN, without spin–orbit coupling, on the host's own cell, with a k-mesh of 4×3×2, and on the defect's closed shells, with the supercell's 48 sites and one k-point. A closed shell's quasiparticle gives the level with the atoms held, and our own code corrects that for the cell's size, taking its charge as a point. VASP's energy of the relaxation that follows is added where an electron leaves, and subtracted where one arrives. A level that takes several electrons at once is the mean of its steps. These levels weren't converged in the cell's size or checked against measurements, and a d or f level can depend strongly on the functional from which G₀W₀ starts.", "host's_gap_eV": 1.49, "levels": {"(+1/0)": {"r²SCAN+rVV10's_level_as_percent_of_HSE06's_gap": 33, "G₀W₀'s_level_above_its_valence_band_eV": 0.56, "as_percent_of_its_gap": 37, "steps": [{"from_charge": 0, "to_charge": 1, "G₀W₀'s_level_with_the_atoms_held_eV": 0.31, "r²SCAN+rVV10's_relaxation_energy_eV": 0.24}]}}}}, "HSE06": {"method": {"name": "HSE06 supercell at one k-point, with the atoms relaxed from where r²SCAN+rVV10 left them after a search in PBEsol, and also from where the other hybrid did, and corrected for its size, with r²SCAN+rVV10's changes of energy in a larger supercell of 96 atoms at four k-points", "program": "Our DFT code, after the semilocal runs in VASP 6.6.1, with our own scripts for the search, the relaxations and the size correction", "known_error": "As it's run here, against 9 measured levels of interstitials (all in Si or Ge), this method was 0.13 eV off on average, or 12% of the gap (28% at worst), where guessing mid-gap is 26% off. Any that it didn't find in the gap (2) count as at its edge. That missed our pass mark, since it lacked over a fifth of the levels. It gave no value for 1 more. The tests of the method as it's run here weren't blind: the calculation, and our rules for which values count, were refined after results on those cases had been seen, though nothing was fitted to them."}, "values": {"host_band_gap_eV": 1.37, "stable_charges": [2, 1, 0], "further_charges_may_be_stable": true, "transition_levels": [{"charges": "+2/+1", "above_valence_band_eV": 0.33, "below_conduction_band_eV": 1.04}, {"charges": "+1/0", "above_valence_band_eV": 0.81, "below_conduction_band_eV": 0.56}]}}, "DD-RSH-CAM": {"method": {"name": "DD-RSH-CAM supercell at one k-point, with the atoms relaxed from where r²SCAN+rVV10 left them after a search in PBEsol, and also from where the other hybrid did, and corrected for its size, with r²SCAN+rVV10's changes of energy in a larger supercell of 96 atoms at four k-points", "program": "Our DFT code, after the semilocal runs in VASP 6.6.1, with our own scripts for the search, the relaxations and the size correction", "known_error": "As it's run here, against 9 measured levels of interstitials (all in Si or Ge), this method was 0.23 eV off on average, or 20% of the gap (54% at worst), and mostly too high, where guessing mid-gap is 26% off. Any that it didn't find in the gap (2) count as at its edge. That missed our pass mark, since it lacked over a fifth of the levels. It gave no value for 1 more. The tests of the method as it's run here weren't blind: the calculation, and our rules for which values count, were refined after results on those cases had been seen, though nothing was fitted to them."}, "values": {"host_band_gap_eV": 1.31, "stable_charges": [2, 1, 0], "further_charges_may_be_stable": true, "transition_levels": [{"charges": "+2/+1", "above_valence_band_eV": 1.11, "below_conduction_band_eV": 0.19}, {"charges": "+1/0", "above_valence_band_eV": 1.13, "below_conduction_band_eV": 0.17}], "capture_of_a_carrier": {"check_of_the_relaxation_energy": {"method": "r²SCAN+rVV10 in VASP, on its own structures, corrected for each cell's size", "in_the_first_supercell_at_one_k_point_eV": 0.27, "in_96_atoms_with_four_k_points_eV": 0.32}, "charge_before": 1, "captures": "hole", "zero_phonon_line_eV": 1.11, "relaxation_energy_eV": 0.73, "mean_phonon_energy_meV": null, "huang_rhys_factor": null, "classical_barrier_to_nonradiative_capture_eV": null, "emission_peak_if_radiative_eV": null, "emission_width_at_300_K_eV": null}}}}, "formation_energy_from_the_elements_in_mid_gap": {"about": "The guest comes from its element at 0 K, and any atom that it replaces returns to its own, so no compound limits their chemical potentials. The Fermi level is in the middle of HSE06's gap, and each method has its own lowest charge there. The elements have r²SCAN's structures and magnetic orders in each method, but for weak moments and moves worth under 0.05 eV, and any change that r²SCAN found in a larger supercell is added in each. Unless it's noted otherwise, the r²SCAN and rev-vdW-DF2 values are VASP's, shifted by our DFT code's difference from it on single points in r²SCAN. The HSE06 value comes from the same code and supercells as its levels, with no dispersion forces. The rev-vdW-DF2 value comes from single points in VASP on r²SCAN's structures and spins, at each charge within 0.5 eV of the lowest in r²SCAN. HSE06's and rev-vdW-DF2's formation energies haven't been checked against measurements. The charge in mid-gap is 0 in r²SCAN+rVV10, +1 in HSE06, 0 in rev-vdW-DF2. HSE06's value rests on elemental Ni, and a hybrid is poorly suited to a magnetic metal.", "r²SCAN+rVV10": {"program": "VASP, shifted towards our DFT code", "charge": 0, "energy_eV": 0.73}, "HSE06": {"program": "our DFT code", "charge": 1, "energy_eV": 0.55, "by_charge_with_fermi_level_at_valence_band_top_eV": {"+2": -0.46, "+1": -0.13, "0": 0.67}}, "rev-vdW-DF2": {"program": "VASP, shifted towards our DFT code", "charge": 0, "energy_eV": 0.68}, "agreement": {"on_the_sign": "they agree", "spread_eV": 0.18, "spread_as_percent_of_the_mean_size": 28}}, "explaining_quantities": {"about": "These are for the first supercell, and the charges that came out stable, except those whose energy is only an estimate. Each functional relaxes from the last one's structure, and stops once it's predicted to gain under 8 meV more (16 in r²SCAN, after its first step), so distances may be a few hundredths of an Å off its own minimum, or still the last one's. One k-point can split bonds that should be equal, by as much as 6% for a soft centre in a narrow gap, and so a splitting of that size doesn't show a real distortion. A guest's move off its site may be false too. Orbitals are Kohn–Sham ones at the supercell's one k-point, which misses the band edges, and count from that functional's own valence-band top with no correction for the cell's charge, so they aren't transition levels. The nearest atoms needn't all be bonded.", "host_band_edges_on_r²SCAN+rVV10's_structure_with_the_mean_potentials_aligned": {"r²SCAN+rVV10": {"valence_band_top_eV": 0.0, "conduction_band_bottom_eV": 1.02}, "HSE06": {"valence_band_top_eV": -0.15, "conduction_band_bottom_eV": 1.21}}, "host_static_permittivity_in_r²SCAN_principal_values": [16.9, 17.6, 22.3], "r²SCAN+rVV10": {"moments_and_shares": "within VASP's atomic spheres", "by_charge": {"+2": {"is_settled": false, "nearest_atoms_Å": {"Ge": [2.5, 2.52], "Se": [2.47, 2.51, 2.6]}, "largest_move_of_a_host_atom_Å": 0.74, "the_cell's_moment_μB": 2, "moment_on_the_guest_μB": 1.0, "highest_filled_orbital": {"eV": -0.04, "percent_on_the_guest": 14}, "lowest_empty_orbital": {"eV": 0.39, "percent_on_the_guest": 60}}, "+1": {"nearest_atoms_Å": {"Ge": [2.3], "Se": [2.33, 2.39]}, "largest_move_of_a_host_atom_Å": 0.38, "the_cell's_moment_μB": 1, "moment_on_the_guest_μB": 0.42, "highest_filled_orbital": {"eV": 0.01, "percent_on_the_guest": 21}, "lowest_empty_orbital": {"eV": 0.55, "percent_on_the_guest": 39}}, "0": {"nearest_atoms_Å": {"Ge": [2.3], "Se": [2.33, 2.34]}, "largest_move_of_a_host_atom_Å": 0.4, "the_cell's_moment_μB": 0, "highest_filled_orbital": {"eV": 0.18, "percent_on_the_guest": 34}, "lowest_empty_orbital": {"eV": 1.33, "percent_on_the_guest": 4}}}}, "HSE06": {"moments_and_shares": "Hirshfeld's and Voronoi's, in our DFT code", "by_charge": {"+2": {"nearest_atoms_Å": {"Ge": [2.55, 2.55], "Se": [2.47, 2.55, 2.62]}, "largest_move_of_a_host_atom_Å": 0.7, "the_cell's_moment_μB": 2, "moment_on_the_guest_μB": 1.25, "highest_filled_orbital": {"eV": -0.13, "percent_on_the_guest": 4}, "lowest_empty_orbital": {"eV": 1.11, "percent_on_the_guest": 33}}, "+1": {"nearest_atoms_Å": {"Ge": [2.33], "Se": [2.38, 2.48]}, "largest_move_of_a_host_atom_Å": 0.36, "the_cell's_moment_μB": 1, "moment_on_the_guest_μB": 0.73, "highest_filled_orbital": {"eV": -0.13, "percent_on_the_guest": 6}, "lowest_empty_orbital": {"eV": 1.53, "percent_on_the_guest": 19}}, "0": {"nearest_atoms_Å": {"Ge": [2.3], "Se": [2.33]}, "largest_move_of_a_host_atom_Å": 0.38, "the_cell's_moment_μB": 0, "highest_filled_orbital": {"eV": 0.2, "percent_on_the_guest": 20}, "lowest_empty_orbital": {"eV": 1.69, "percent_on_the_guest": 2}}}}, "DD-RSH-CAM": {"moments_and_shares": "Hirshfeld's and Voronoi's, in our DFT code", "by_charge": {"+2": {"nearest_atoms_Å": {"Ge": [2.65, 2.69], "Se": [2.53, 2.6, 2.64]}, "largest_move_of_a_host_atom_Å": 0.64, "the_cell's_moment_μB": 2, "moment_on_the_guest_μB": 1.71, "highest_filled_orbital": {"eV": -0.19, "percent_on_the_guest": 1}, "lowest_empty_orbital": {"eV": 1.52, "percent_on_the_guest": 7}}, "+1": {"nearest_atoms_Å": {"Ge": [2.43, 2.43], "Se": [2.47, 2.74]}, "largest_move_of_a_host_atom_Å": 0.46, "the_cell's_moment_μB": 1, "moment_on_the_guest_μB": 0.98, "highest_filled_orbital": {"eV": -0.17, "percent_on_the_guest": 7}, "lowest_empty_orbital": {"eV": 1.6, "percent_on_the_guest": 3}}, "0": {"nearest_atoms_Å": {"Ge": [2.46, 2.51], "Se": [2.5, 2.57]}, "largest_move_of_a_host_atom_Å": 0.78, "the_cell's_moment_μB": 0, "moment_on_the_guest_μB": 0.9, "highest_filled_orbital": {"eV": 0.55, "percent_on_the_guest": 9}, "lowest_empty_orbital": {"eV": 1.35, "percent_on_the_guest": 7}}}}}, "structure": {"host": {"relaxed_in": "r²SCAN+rVV10", "relaxed_by": "our DFT code", "cell": {"a": 10.967, "b": 3.797, "c": 4.549}, "sites": [["Ge", "4c", 0.1245, 0.25, 0.1161], ["Se", "4c", 0.3517, 0.25, 0.9891]], "starting_structure": "a measured one from the Crystallography Open Database"}, "defect_in_r²SCAN+rVV10": {"supercell_vectors_Å": [[0.0, -3.797, -9.098], [0.0, -11.391, 0.0], [-10.967, 0.0, -4.549]], "the_16_nearest_atoms_from_the_guest_by_charge_Å": {"+2, not settled": [["Ge", -1.41, 0.05, 1.83], ["Se", 2.13, 0.01, -1.24], ["Ge", 1.66, -1.81, 0.49], ["Se", -1.41, -1.71, -1.18], ["Ge", 1.68, 1.81, 0.52], ["Se", -1.42, 1.87, -1.13], ["Ge", -1.12, 0.1, -2.96], ["Se", -3.76, 0.03, 1.1], ["Se", 1.84, -0.02, 3.53], ["Se", -1.51, -1.85, 3.38], ["Se", -1.52, 1.97, 3.36], ["Ge", -1.15, -3.7, 1.62], ["Se", 1.85, -3.78, -1.03], ["Se", 1.91, 3.76, -1.03], ["Ge", -1.19, 3.88, 1.64], ["Ge", -3.94, -1.85, -0.64]], "+1": [["Ge", -0.76, 2.09, -0.42], ["Ge", 2.22, 0.0, 0.47], ["Ge", -0.76, -2.1, -0.55], ["Se", -1.02, -0.04, 2.09], ["Se", -0.75, -0.07, -2.27], ["Se", -3.22, 1.87, -0.12], ["Se", 2.48, 1.92, 2.06], ["Se", 2.5, -1.91, 2.07], ["Se", -3.21, -2.0, -0.13], ["Ge", -3.59, -0.08, 1.53], ["Se", 2.43, 1.92, -2.49], ["Se", 2.45, -1.9, -2.5], ["Ge", -0.48, 1.88, 3.77], ["Ge", -0.47, -1.95, 3.76], ["Ge", -3.21, -0.07, -2.91], ["Ge", 2.15, -3.78, 0.33]], "0": [["Ge", -0.61, -2.15, -0.41], ["Ge", 2.22, 0.01, 0.49], ["Ge", -0.57, 2.2, -0.38], ["Se", -0.67, -0.03, -2.23], ["Se", -1.02, 0.02, 2.11], ["Se", -3.09, 1.96, -0.13], ["Se", -3.13, -1.98, -0.08], ["Se", 2.54, 1.95, 2.08], ["Se", 2.61, -1.88, 2.1], ["Ge", -3.58, 0.01, 1.49], ["Se", 2.45, 1.95, -2.48], ["Se", 2.5, -1.88, -2.49], ["Ge", -3.13, -0.06, -2.79], ["Ge", -0.48, 1.92, 3.81], ["Ge", -0.54, -1.87, 3.84], ["Ge", 2.22, -3.75, 0.37]]}}}, "notes": {"on all the methods": ["Charges from +3 to 0 were calculated, in a supercell of 48 atoms whose images lie 9.9 Å apart. There, at one mean-value k-point, away from Γ, VASP relaxed 84 defect structures with PBEsol, and then, with r²SCAN+rVV10, the best at each charge that the defect held. A relaxation stops, often at its first step in the second functional, once it is predicted to gain under 4 meV more in the first or 8 meV in the second (16 after its first step), and that gain is counted. One that runs out of steps may have up to 50 meV left. The size correction (after Kumagai and Oba) uses a static permittivity of 17 to 22 by axis. Of the structures in PBEsol, 48 began from random places, at charges of +3, +2, +1 and 0, and eight of these came to no usable end. Where PBEsol left other forms near the best there, the lowest few were relaxed in r²SCAN+rVV10 too. Last, four in PBEsol began from the best structure of a nearby charge. That stage, with its finds carried to nearby charges, lowered the first supercell's own state by 0.05 eV at +1. Since the first supercell's size can decide between close structures, two more of them, at a charge of +2, were relaxed in r²SCAN+rVV10 in a larger one too. No clearly lower state came of that.", "Only its likeliest places and some random ones were calculated, so a lower one may have been missed.", "A guest that takes a host atom's site, and leaves that atom between the others, can count as this defect too, but the search often misses such forms. The values aren't compared with those of the two as separate defects, which may cost less.", "Only the nearest neighbours are listed, so longer bonds may be left out.", "Every value leaves out spin–orbit coupling, which in r²SCAN+rVV10 narrows the host's gap by 0.02 eV (2%).", "The host was relaxed with its symmetry kept. On a coarser k-mesh that both codes took, VASP's gap with the supercell's PAW files differs from our DFT code's in HSE06 by −0.004 eV (−0.3%), and in DD-RSH-CAM by +0.037 eV (+2.8%).", "DD-RSH-CAM's share of exact exchange comes from the electronic permittivity in r²SCAN, and wasn't made self-consistent. Fitted to the screening in the random-phase approximation on r²SCAN's bands, its inverse range is 1.23 Å⁻¹.", "The search can still miss a lower structure. In 91 settled defects of a random sample, twelve further random starting structures at each charge that they held lowered the least energy at some Fermi level by over 0.1 eV in 11, in r²SCAN's first supercell. The median of those falls was 0.4 eV (17% of the gap), and the largest 1.9 eV. Counting unstable charges too, 27 of 424 states fell by over 0.1 eV. This record's values include no such further random structures.", "At a charge of +1, the stage with random starts replaced the search's earlier state, for a gain of under 0.5 eV. That earlier state didn't go on to any larger supercell or hybrid, where it could be the lower. ", "To scale any error here, 0.1 eV is 7.4% of this crystal's gap in HSE06. The tests and other runs of ours that the methods' notes cite mostly used earlier builds of the programs."], "on r²SCAN+rVV10": ["Aligned by the mean electrostatic potential, HSE06's valence-band top lies 0.15 eV below r²SCAN+rVV10's, and its conduction-band bottom 0.19 eV above r²SCAN+rVV10's, whose gap is 1.02 eV with the supercell's settings. Unless it is said below, a deep level stays put while those edges move, so its depth changes by that edge's shift.", "With r²SCAN+rVV10, VASP also relaxed the states that are stable or nearly so in a larger supercell, of 96 atoms whose images lie 14.2 Å apart, and corrected them likewise. That changed their energies by +0.06 eV at +3, −0.01 eV at +2, +0.02 eV at +1 and +0.02 eV at 0. In that cell they and the perfect crystal were last relaxed with four k-points in place of one, which by itself changed their energies by up to 0.01 eV, except that a state with a trapped or a widely spread carrier kept one, and takes that change from a state without it. The results include those changes, while the structures and the relaxation that follows a capture are the first cell's. Any other charge takes the change of the nearest one that was repeated. Counting from the valence-band top, the first cell alone gave (+2/+1) at 0.13 eV; (+1/0) at 0.44 eV.", "These energies put the crystal 12 meV per atom above its competing phases of other formulas, which is within the functional's error, so it is taken as level with them, which narrows the chemical potentials' range or fixes them. From its element at 0 K, whatever else that would form, it costs 0.59 eV less.", "At a charge of +1 the defect can capture an electron from the conduction-band bottom, which frees 0.91 eV. The atoms then move, by 4.9 amu^½ Å in mass-weighted distance, and give 0.23 eV to phonons, so the emission peaks at 0.68 eV. Of that relaxation, 0.04 eV is the correction for the cell's size, mostly for the ions' polarisation beyond it. The motion and its forces are only those within the cell. By the forces that set off that motion, the phonons' mean energy is 18 meV, and so the Huang–Rhys factor is 13. That makes the band 0.15 eV wide at half its height in the cold, and 0.26 eV at 300 K. The two states' parabolas cross 0.51 eV up, which is the classical barrier to capture without light. Any error in HSE06's gap passes into these energies. Stiff modes rule the phonons' mean energy, so the Huang–Rhys factor is a lower bound. This isn't the light of a transition within Ni's own d or f shells, which wasn't calculated. In our tests of an earlier version of this method in GaN, emission peaks were 0.15 to 0.9 eV too low, or 4 to 26% of its gap.", "At a charge of +3 at least one starting structure didn't settle, or moved atoms too far out for this cell, and is left out. Where Ni has a partly filled d or f shell, its levels are less sure, since r²SCAN misplaces such a shell. The spin isn't settled, since in the first supercell, with no unpaired electrons the charge of +2 lies only about 0.01 eV higher than with two. No run was made at a negative charge, since the search stops where PBEsol shows no level of the defect's own for more electrons, so such a state isn't ruled out. That near the valence-band top, and at so high a charge, (+2/+1) may not lie in the gap at all, given the error of the correction for the cell's size. The search stops at a charge of +3, though the defect may have more electrons to lose. So a level may be missing, and the formation energy too high where the Fermi level is low. Runs beyond it were made, but some didn't settle or moved atoms too far out for this cell.", "At a charge of +3, where it isn't stable, the last carriers may be the band's own, which only so small a cell holds near the defect.", "The chemical potentials rest on energies at 0 K in r²SCAN+rVV10, by our DFT code, of the elements, the host and any competing phases, each relaxed within its symmetry and searched for lower magnetic states in small cells. Those phases were picked from lists of known and predicted crystals by earlier calculations and learned potentials' estimates, so one may have been missed. Unmeasured cells that seem to be only the host with a little of the guest weren't counted.", "The potentials depend on a compound of which our lists have no measured structure. If it isn't really so stable, the defect would usually cost less."], "on HSE06": ["Our DFT code then relaxed the perfect cell and seven of the defect's structures in HSE06, on the same lattice but without dispersion forces. The perfect cell's atoms moved by up to 0.02 Å, which gained 0.01 eV, and the defect's structures were given the same moves beforehand. The valence-band top and the gap of 1.37 eV are HSE06's by our DFT code for the crystal's own cell, whose atoms were relaxed likewise, but on a k-mesh and with its symmetry kept. That widened the gap by 0.01 eV.", "At each structure's end our DFT code searched for a lower electronic state, with the net spin free. The atoms were held in that search, so it can miss a state that is lower only once they have moved. For the states that count it found none more than 0.03 eV lower.", "At a charge of +1 the defect was also relaxed from the structure and spin that it has in DD-RSH-CAM, which gave no clearly lower state that it holds tightly. At a charge of 0 the defect was also relaxed from the structure and spin that it has in DD-RSH-CAM, which gave no clearly lower state that it holds tightly.", "With r²SCAN+rVV10, VASP also relaxed the states that are stable or nearly so in a larger supercell, of 96 atoms whose images lie 14.2 Å apart, and corrected them likewise. That changed their energies by +0.06 eV at +3, −0.01 eV at +2, +0.02 eV at +1 and +0.02 eV at 0. In that cell they and the perfect crystal were last relaxed with four k-points in place of one, which by itself changed their energies by up to 0.01 eV, except that a state with a trapped or a widely spread carrier kept one, and takes that change from a state without it. HSE06 wasn't run in that cell, and its energies at those charges are given the same changes. Any other charge takes the change of the nearest one that was repeated.", "As the Fermi level rises through the gap, the defect's charge goes from +2 to +1, then 0. (+2/+1) lies 0.33 eV above the valence-band top and 1.04 eV below the conduction-band bottom. (+1/0) lies 0.81 eV above the valence-band top and 0.56 eV below the conduction-band bottom. No negative state was found to be stable in the gap.", "Counting from the valence-band top, the study from r²SCAN+rVV10's energies, in HSE06's gap of 1.36 eV on r²SCAN's structure, has (+2/+1) at 0.15 eV; (+1/0) at 0.45 eV.", "The defect's own relaxation in HSE06 gained 0.05 eV at +3, 0.05 eV at +2, 0.10 eV at +1 and 0.02 eV at 0.", "At a charge of 0 the defect can capture a hole from the valence-band top, which frees 0.81 eV. The atoms then move, by 5.2 amu^½ Å in mass-weighted distance, and give 0.37 eV to phonons, so the emission peaks at 0.44 eV. Of that relaxation, 0.05 eV is the correction for the cell's size, mostly for the ions' polarisation beyond it. The motion and its forces are only those within the cell. By the forces that set off that motion, the phonons' mean energy is 18 meV, and so the Huang–Rhys factor is 20. That makes the band 0.19 eV wide at half its height in the cold, and 0.33 eV at 300 K. The two states' parabolas cross 0.13 eV up, which is the classical barrier to capture without light. Any error in HSE06's gap passes into these energies. Stiff modes rule the phonons' mean energy, so the Huang–Rhys factor is a lower bound. This isn't the light of a transition within Ni's own d or f shells, which wasn't calculated. This hybrid's light, as it's calculated here, wasn't checked against measurement.", "At a charge of +3 at least one starting structure didn't settle, or moved atoms too far out for this cell, and is left out. Where Ni has a partly filled d or f shell, its levels are less sure, since its starting structures and spins come from semilocal functionals, and a hybrid too can misplace such a shell. No run was made at a negative charge, since the search stops where PBEsol shows no level of the defect's own for more electrons, so such a state isn't ruled out. The search stops at a charge of +3, though the defect may have more electrons to lose. So a level may be missing where the Fermi level is low. Runs beyond it were made, but some didn't settle or moved atoms too far out for this cell."], "on DD-RSH-CAM": ["Our DFT code then relaxed the perfect cell and seven of the defect's structures in DD-RSH-CAM, on the same lattice but without dispersion forces. The perfect cell's atoms moved by up to 0.02 Å, which gained 0.01 eV, and the defect's structures were given the same moves beforehand. The valence-band top and the gap of 1.31 eV are DD-RSH-CAM's by our DFT code for the crystal's own cell, whose atoms were relaxed likewise, but on a k-mesh and with its symmetry kept. That hardly changed the gap. DD-RSH-CAM's share of exact exchange falls from 100% at short range to 8% at long range, which is the inverse of the crystal's electronic permittivity, and is half way between at 0.4 Å.", "At each structure's end our DFT code searched for a lower electronic state, with the net spin free. The atoms were held in that search, so it can miss a state that is lower only once they have moved. At a charge of 0 the state that counts is that search's, with opposed moments and no net spin, and lies 0.96 eV below the state with no net spin from which the search began, which is part of its gain on relaxing.", "At a charge of +1 the defect was also relaxed from the structure and spin that it has in HSE06, which gave no clearly lower state that it holds tightly. At a charge of 0 the defect was also relaxed from the structure and spin that it has in HSE06, which gave no clearly lower state that it holds tightly.", "With r²SCAN+rVV10, VASP also relaxed the states that are stable or nearly so in a larger supercell, of 96 atoms whose images lie 14.2 Å apart, and corrected them likewise. That changed their energies by +0.06 eV at +3, −0.01 eV at +2, +0.02 eV at +1 and +0.02 eV at 0. In that cell they and the perfect crystal were last relaxed with four k-points in place of one, which by itself changed their energies by up to 0.01 eV, except that a state with a trapped or a widely spread carrier kept one, and takes that change from a state without it. DD-RSH-CAM wasn't run in that cell, and its energies at those charges are given the same changes. Any other charge takes the change of the nearest one that was repeated.", "As the Fermi level rises through the gap, the defect's charge goes from +2 to +1, then 0. (+2/+1) lies 1.11 eV above the valence-band top and 0.19 eV below the conduction-band bottom. (+1/0) lies 1.13 eV above the valence-band top and 0.17 eV below the conduction-band bottom. No negative state was found to be stable in the gap.", "Counting from the valence-band top, the study from r²SCAN+rVV10's energies, in HSE06's gap of 1.4 eV, has (+2/+1) at 0.15 eV; (+1/0) at 0.45 eV. That puts (+2/+1) 1.20 eV and (+1/0) 0.91 eV below HSE06's conduction-band bottom.", "In DD-RSH-CAM some of the charge is in a band at a charge of +3, so that state is left out.", "The defect's own relaxation in DD-RSH-CAM gained 0.27 eV at +2, 0.41 eV at +1 and 1.00 eV at 0.", "At a charge of +1 the defect can capture a hole from the valence-band top, which frees 1.11 eV. The atoms then rearrange, by 14.6 amu^½ Å in mass-weighted distance, and give 0.73 eV to phonons, so the emission peaks at 0.38 eV. Of that relaxation, 0.11 eV is the correction for the cell's size, mostly for the ions' polarisation beyond it. The motion and its forces are only those within the cell. An atom moves by 1.5 Å or more, even to the nearest copy of the final structure. Any error in DD-RSH-CAM's gap passes into these energies. So this capture's relaxation may include a step from one well to another, which one pair of parabolas doesn't describe, and no phonon energy, Huang–Rhys factor, barrier or width is given. The two charges' structures weren't found in matching places and orientations, and copies that are alike in the crystal can differ in energy in this supercell at its one k-point. So the final state was relaxed again from its copy nearest the initial structure, and ended 0.06 eV lower. The relaxation above is to the state as first found, and is unsure by at least that difference, which is 8% of it. This isn't the light of a transition within Ni's own d or f shells, which wasn't calculated. By these energies so much of what the capture frees goes to phonons that it would hardly give light, so its peak is only for information. This hybrid's light, as it's calculated here, wasn't checked against measurement.", "At a charge of +3 at least one starting structure didn't settle, or moved atoms too far out for this cell, and is left out. Where Ni has a partly filled d or f shell, its levels are less sure, since its starting structures and spins come from semilocal functionals, and a hybrid too can misplace such a shell. No run was made at a negative charge, since the search stops where PBEsol shows no level of the defect's own for more electrons, so such a state isn't ruled out. The search stops at a charge of +3, though the defect may have more electrons to lose. So a level may be missing where the Fermi level is low. Runs beyond it were made, but some didn't settle or moved atoms too far out for this cell.", "The charge +1 is stable by only 0.01 eV, which is within this method's error, so it may not be stable at all."]}, "run_times": ["HSE06 single point, with a search for lower states, in our DFT code, 2 runs (48 to 49 atoms): 178 to 490 s each on 8 vCPUs (AMD EPYC, Intel Xeon).", "HSE06 relaxation, with a search for lower states, in our DFT code, 8 runs (48 to 49 atoms): 288 to 2,598 s each on 8 vCPUs (AMD EPYC, Intel Xeon).", "HSE06 band edges of the host in our DFT code, 2 runs (8 atoms): 19 to 24 s each on 16 vCPUs (Intel Xeon).", "HSE06 relaxation of the host's own cell in our DFT code (8 atoms): 38 s on 8 vCPUs (Intel Xeon).", "DD-RSH-CAM single point, with a search for lower states, in our DFT code, 2 runs (48 to 49 atoms): 231 to 693 s each on 8 vCPUs (AMD EPYC).", "DD-RSH-CAM relaxation, with a search for lower states, in our DFT code, 10 runs (48 to 49 atoms): 339 to 9,101 s each on 8 vCPUs (AMD EPYC, Intel Xeon).", "DD-RSH-CAM band edges of the host in our DFT code, 2 runs (8 atoms): 24 to 37 s each on 16 vCPUs (Intel Xeon).", "DD-RSH-CAM relaxation of the host's own cell in our DFT code (8 atoms): 96 s on 8 vCPUs (Intel Xeon).", "HSE06 single point of a reference in our DFT code (1 atoms): 94 s on 8 vCPUs (AMD EPYC).", "r²SCAN+rVV10 single point, with a search for lower states, in our DFT code, 4 runs (48 to 49 atoms): 135 to 324 s each on 8 vCPUs (Intel Xeon).", "r²SCAN+rVV10 single point of a reference in our DFT code (1 atoms): 5 s on 8 vCPUs (AMD EPYC).", "G₀W₀ of the host in our DFT code (8 atoms): 19 s on 16 vCPUs (AMD EPYC).", "G₀W₀ of a doped supercell in our DFT code (49 atoms): 114 s on 16 vCPUs (AMD EPYC)."]}